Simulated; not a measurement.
{"material": "I4/m Ti₅Te₄(110) on Im-3m Nb(110)", "family": "joints between two conductors", "design": {"substrate": "Nb", "film": "Ti5Te4", "fit": 1}, "method": "One abrupt interface between two stoichiometric slabs in vacuum, at 0 K, with the film strained to the substrate. Each crystal was relaxed beforehand in r²SCAN+rVV10 in VASP. The learned potential PET-MAD ranked its faces and endings, and with D3 chose the arrangement, and but for a ferromagnet set the film's thinning and inner displacements and each slab's far face, which DFT holds as they are. r²SCAN+rVV10 in our DFT code (PAW, 480 eV, dipole correction) relaxed up to 6 Å on each side of the interface, and the same atoms of each slab alone, for up to three pairs of endings. The values are those of the pair with the highest work of separation less what its two cuts cost in the potential.", "check_against_measurements": {"summary": "The works were compared with published values for 30 pairs. The 6 pairs of solid elements, whose values rest on estimated surface energies, were 0.27 J/m² off (root mean square), but the 24 of a metal on a carbide, nitride or boride, mostly measured as liquid drops and then raised by 28% (the median by which the solid metals' calculated surface energies exceed their liquids' measured surface tensions), were 1.3 J/m² too high on average, and their differences hardly beat predicting none (1.15 against 1.26 J/m²). The work functions of 41 faces, nearly all of elements, were 0.31 eV off, and 0.11 eV too low on average. Works between other compounds, and the distance, are unchecked. About a fifth of the library was added after this comparison: most of its magnets, ordered alloys and semimetals, every crystal of over 24 atoms, and those with Pr, Nd or a noble gas.", "properties": {"work of separation": {"bar": "missed, with an error in a change of 1.18 J/m², against a bar of 0.45 and 1.44 for predicting no change", "least_change_taken_as_resolved": "1.45 J/m²"}, "contact potential": {"bar": "missed, with an error in a change of 0.41 eV, against a bar of 0.30 and 0.82 for predicting no change", "least_change_taken_as_resolved": "0.45 eV"}}}, "warnings": ["Nothing tests whether the two crystals would react, or whether this interface could be grown. Other faces, endings or oxygen contents can give very different values."], "substrate": {"formula": "Nb", "space_group": "Im-3m", "lattice_lengths_A": [3.294, 3.294, 3.294], "face": "(110)", "cells_in_the_ending": 1, "outer_planes_before_relaxing": "Nb, Nb at 2.3 Å", "bare_work_function_eV": 4.7}, "film": {"formula": "Ti5Te4", "space_group": "I4/m", "lattice_lengths_A": [10.152, 10.152, 3.738], "face": "(110)", "cells_in_the_ending": 1, "outer_planes_before_relaxing": "TiTe, Te at 0.8 Å, Ti at 2.0 Å, Ti at 2.4 Å", "bare_work_function_eV": 3.72}, "fit": "3 cells of Ti₅Te₄(110) on 10 of Nb(110), with [1-11] along [3-31], in 76.7 Å² and 104 atoms; the film is strained by +0.0% and −4.7% in the plane and +1.7% along its normal", "values": {"work_of_separation_J_per_m2": 2.14, "shortest_distance_across_A": 2.7, "contact_potential_eV": -0.98}, "standard_errors": {}, "definitions": {"work_of_separation_J_per_m2": "The energy to part the interface into two relaxed slabs, with the film still strained.", "shortest_distance_across_A": "The shortest distance between an atom of the substrate and one of the film.", "contact_potential_eV": "The film's work function less the substrate's, on the bare faces that join."}, "search": ["the learned potential PET-MAD, with D3's dispersion, relaxed 32 placings, and has a work of separation of 2.43 J/m² for this one", "Ti₅Te₄ ends, before relaxing and in one cell of its face, in TiTe, Te at 0.8 Å, Ti at 2.0 Å, Ti at 2.4 Å"], "other_endings": [], "bonding": "shortest distance across 2.70 Å (Ti–Nb, the film's atom first); contacts within 1.17 times their covalent radii and 0.7 Å of both atoms' shortest: Ti–Nb 11.7 per nm² at 2.70–3.39 Å, Te–Nb 13.0 per nm² at 2.70–3.21 Å", "structure": {"cell_A": [[-4.755, 5.379, 0.0], [-9.51, -5.379, 0.0], [0.0, 0.0, 38.4]], "symbols": "Nb Nb Nb Nb Nb Nb Nb Nb Nb Nb Nb Nb Nb Nb Nb Nb Nb Nb Nb Nb Nb Nb Nb Nb Nb Nb Nb Nb Nb Nb Nb Nb Nb Nb Nb Nb Nb Nb Nb Nb Nb Nb Nb Nb Nb Nb Nb Nb Nb Nb Te Ti Te Ti Ti Ti Te Ti Te Te Ti Te Ti Ti Ti Te Ti Te Te Ti Te Ti Ti Ti Te Ti Te Te Ti Te Ti Ti Ti Te Ti Te Te Ti Te Ti Ti Ti Te Ti Te Te Ti Te Ti Ti Ti Te Ti Te", "substrate_atoms": 50, "positions_from_the_learned_potential_A": [[-10.46, -2.69, 7.39], [-9.51, -1.35, 9.62], [-10.46, -2.69, 11.96], [-9.49, -1.36, 14.36], [-10.53, -2.6, 16.81], [-11.41, -0.0, 7.39], [-10.46, 1.34, 9.62], [-11.41, -0.0, 11.96], [-10.46, 1.31, 14.25], [-11.48, -0.08, 16.56], [-7.61, -2.69, 7.39], [-6.66, -1.35, 9.62], [-7.61, -2.69, 11.96], [-6.64, -1.36, 14.32], [-7.56, -2.66, 16.65], [-8.56, -0.0, 7.39], [-7.61, 1.34, 9.62], [-8.56, -0.0, 11.96], [-7.59, 1.29, 14.27], [-8.47, -0.05, 16.71], [-9.51, 2.69, 7.39], [-3.81, -1.35, 9.62], [-9.51, 2.69, 11.96], [-3.8, -1.35, 14.24], [-9.42, 2.53, 16.45], [-5.71, -0.0, 7.39], [-4.76, 1.34, 9.62], [-5.71, -0.0, 11.96], [-4.76, 1.33, 14.27], [-5.68, -0.02, 16.71], [-6.66, 2.69, 7.39], [-5.71, 4.03, 9.62], [-6.66, 2.69, 11.96], [-5.72, 4.04, 14.26], [-6.6, 2.72, 16.53], [-2.86, -0.0, 7.39], [-1.9, 1.34, 9.62], [-2.85, -0.0, 11.96], [-1.89, 1.37, 14.3], [-2.93, 0.03, 16.48], [-3.81, 2.69, 7.39], [-12.36, -1.35, 9.62], [-3.8, 2.69, 11.96], [-12.37, -1.32, 14.29], [-3.81, 2.64, 16.46], [-4.76, 5.38, 7.39], [-8.56, -4.04, 9.62], [0.0, 0.0, 11.96], [-8.57, -3.98, 14.34], [-0.1, 0.04, 16.6], [-3.44, 2.66, 31.01], [-5.96, 3.48, 30.5], [-3.74, -1.04, 30.2], [-4.73, 1.2, 28.97], [-4.18, 4.03, 28.48], [-2.05, -0.32, 28.11], [-3.06, 1.93, 26.89], [-5.56, 2.75, 26.22], [-3.36, -1.72, 26.08], [-5.03, 1.74, 23.7], [-7.58, 2.65, 23.55], [-2.15, -0.11, 22.97], [-3.21, 2.07, 21.63], [-5.79, 3.15, 21.28], [-3.64, -1.03, 20.92], [-4.66, 1.12, 19.35], [-3.88, 3.76, 18.93], [-1.77, -0.89, 18.87], [-6.61, 0.86, 31.01], [-9.13, 1.69, 30.5], [-6.91, -2.83, 30.2], [-7.9, -0.59, 28.97], [-7.35, 2.23, 28.48], [-5.22, -2.11, 28.11], [-6.23, 0.14, 26.89], [-8.73, 0.96, 26.22], [-6.53, -3.52, 26.08], [-8.2, -0.05, 23.7], [-10.74, 0.86, 23.55], [-5.33, -1.89, 22.93], [-6.32, 0.37, 21.61], [-8.94, 1.38, 21.3], [-6.9, -2.93, 20.94], [-7.87, -0.76, 19.54], [-7.33, 1.81, 18.99], [-5.03, -2.42, 19.08], [-9.78, -0.93, 31.01], [-12.3, -0.1, 30.5], [-10.08, -4.62, 30.2], [-11.07, -2.39, 28.97], [-10.52, 0.44, 28.48], [-8.39, -3.9, 28.11], [-9.4, -1.66, 26.89], [-11.9, -0.83, 26.22], [-0.19, 0.07, 26.08], [-11.37, -1.84, 23.7], [-4.41, 4.44, 23.55], [-8.51, -3.71, 22.96], [-9.48, -1.45, 21.71], [-12.13, -0.4, 21.28], [-9.99, -4.78, 20.91], [-10.96, -2.49, 19.67], [-10.32, 0.22, 19.03], [-8.16, -4.32, 18.87]], "relaxed_positions_A": [[-10.46, -2.69, 7.39], [-9.51, -1.35, 9.62], [-10.46, -2.69, 11.96], [-9.49, -1.36, 14.33], [-10.53, -2.61, 16.77], [-11.41, -0.0, 7.39], [-10.46, 1.34, 9.62], [-11.41, 0.0, 11.96], [-10.47, 1.31, 14.26], [-11.49, -0.09, 16.55], [-7.61, -2.69, 7.39], [-6.66, -1.35, 9.62], [-7.61, -2.69, 11.96], [-6.64, -1.37, 14.28], [-7.6, -2.66, 16.6], [-8.56, -0.0, 7.39], [-7.61, 1.34, 9.62], [-8.56, 0.0, 11.96], [-7.59, 1.3, 14.24], [-8.47, -0.03, 16.71], [-9.51, 2.69, 7.39], [-3.81, -1.35, 9.62], [-9.51, 2.69, 11.96], [-3.81, -1.36, 14.22], [-9.39, 2.54, 16.47], [-5.71, -0.0, 7.39], [-4.76, 1.34, 9.62], [-5.71, 0.0, 11.96], [-4.76, 1.33, 14.25], [-5.68, 0.01, 16.65], [-6.66, 2.69, 7.39], [-5.71, 4.03, 9.62], [-6.66, 2.69, 11.96], [-5.73, 4.05, 14.26], [-6.6, 2.7, 16.54], [-2.86, -0.0, 7.39], [-1.9, 1.34, 9.62], [-2.85, 0.0, 11.96], [-1.9, 1.35, 14.27], [-2.93, 0.02, 16.46], [-3.81, 2.69, 7.39], [-12.36, -1.35, 9.62], [-3.8, 2.69, 11.96], [-12.36, -1.33, 14.26], [-3.83, 2.65, 16.45], [-4.76, 5.38, 7.39], [-8.56, -4.04, 9.62], [0.0, 0.0, 11.96], [-8.58, -4.0, 14.3], [-0.11, 0.04, 16.61], [-3.46, 2.72, 31.07], [-5.97, 3.54, 30.56], [-3.75, -0.97, 30.27], [-4.74, 1.26, 29.04], [-4.19, 4.09, 28.54], [-2.06, -0.25, 28.17], [-3.07, 1.99, 26.96], [-5.58, 2.81, 26.28], [-3.37, -1.66, 26.14], [-5.04, 1.81, 23.76], [-7.59, 2.71, 23.62], [-2.16, -0.05, 22.98], [-3.23, 2.14, 21.7], [-5.8, 3.2, 21.31], [-3.65, -0.99, 20.94], [-4.69, 1.19, 19.46], [-3.83, 3.81, 18.9], [-1.76, -0.89, 18.89], [-6.63, 0.92, 31.07], [-9.14, 1.75, 30.56], [-6.92, -2.77, 30.27], [-7.91, -0.53, 29.04], [-7.36, 2.29, 28.54], [-5.23, -2.05, 28.17], [-6.24, 0.2, 26.96], [-8.75, 1.02, 26.28], [-6.54, -3.46, 26.14], [-8.21, 0.01, 23.76], [-10.76, 0.92, 23.62], [-5.33, -1.84, 22.96], [-6.35, 0.44, 21.69], [-8.97, 1.41, 21.34], [-6.91, -2.91, 20.98], [-7.87, -0.73, 19.64], [-7.37, 1.8, 18.97], [-5.04, -2.41, 19.1], [-9.8, -0.87, 31.07], [-12.31, -0.04, 30.56], [-10.09, -4.56, 30.27], [-11.08, -2.33, 29.04], [-10.53, 0.5, 28.54], [-8.4, -3.84, 28.17], [-9.41, -1.6, 26.96], [-11.92, -0.77, 26.28], [-0.2, 0.13, 26.14], [-11.38, -1.78, 23.76], [-4.42, 4.5, 23.62], [-8.53, -3.67, 23.0], [-9.49, -1.41, 21.77], [-12.13, -0.36, 21.31], [-9.97, -4.75, 20.92], [-10.96, -2.47, 19.73], [-10.3, 0.21, 19.03], [-8.13, -4.29, 18.87]], "largest_force_eV_per_A": 0.033}, "run_times": ["structure search with the learned potential PET-MAD and D3 (104 atoms): 126 s on 16 vCPUs (AMD EPYC).", "r²SCAN+rVV10 relaxation of a slab in our DFT code, 3 runs (50 to 104 atoms): 20 to 169 s each on 16 vCPUs (AMD EPYC).", "r²SCAN+rVV10 single point of a slab in our DFT code, 3 runs (50 to 104 atoms): 25 to 318 s each on 16 vCPUs (AMD EPYC, Intel Xeon)."]}